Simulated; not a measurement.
{"material": "amorphous SiO₂/largely crystalline HfO₂ with an oxide layer of 50% In and 50% Nb", "family": "dipole layers between amorphous silica and largely crystalline hafnia", "design": {"dopant": "Nb", "codopant": "In", "share": 50}, "added_cations_1e14_per_cm2": {"In": 3.63, "Nb": 3.63}, "method": "Learned potentials made this structure. NEP89 quenched the two films, and PET-MAD relaxed them, and then, with every mass set to 25 u, melted the middle of the stack at 5000 K, held it at 3200 K for 4.5 ps, cooled it to 1400 K in 9 ps and then to 100 K, and relaxed it. r²SCAN at 500 eV (PAW, Γ point, dipole correction) then relaxed it for up to 12 steps, towards 0.12 eV/Å. Atoms tagged 0 stayed where the potentials put them, and those tagged 2 moved as one body. The undoped stacks' and crystalline oxides' values were calculated beforehand in the DFT code, with the same PAW files. A threshold shift is the vacuum step of a blank, which is the same stack with a layer of HfO₂, less this stack's.", "check_against_measurements": "This method missed its check: for six elements, differences between mean shifts were 0.32 V off, where 0.25 was allowed and predicting no change gives 0.44. That supports a large change's direction, and not its size. The other quantities are unchecked. No measured shift was compared for In. No measured shift was compared for Nb.", "limits": "There is no silicon channel, gate metal or fixed charge, and the layer was put at the interface by hand. The potentials have no explicit long-range electrostatics. PET-MAD's energies favour large dipoles more than r²SCAN's do, so it probably exaggerates differences between layers. The slab's free faces can set its gap. The melt's height is fixed by an assumed volume for each oxide, which the added thickness mostly repeats.", "note": "This is one small glass. Its step scatters from glass to glass by 0.6 to 1.2 V, depending on the layer, so only the mean of many is a prediction. A state's shares are as the DFT code divides it among the atoms, and another division would give other shares.", "zero_of_the_shifts": "The blank only adds HfO₂ to HfO₂, which should shift nothing, yet its vacuum step lies 0.26 ± 0.05 V from that of the stack with no layer, for an unknown cause. So the zero of these shifts is unsure by about that much, and those from the blank were mostly more negative than the measured ones. This layer's mean shift is negative from the blank and positive from the stack with no layer, so the calculation doesn't show which way it moves a threshold.", "threshold_shift_of_all_cells_V": {"mean": -0.036, "standard_error": 0.068, "cells": 126, "mean_from_the_stack_with_no_layer": 0.229}, "r2SCAN": {"vacuum_step_hafnia_less_silica_eV": -1.83, "slab_gap_eV": 3.425, "highest_filled_state_shares": {"O": 0.96, "Si": 0.01, "Hf": 0.02, "In": 0.01, "Nb": 0.0}, "lowest_empty_state_shares": {"O": 0.36, "Si": 0.0, "Hf": 0.05, "In": 0.06, "Nb": 0.52}, "threshold_shift_V": 0.684, "largest_force_left_eV_per_angstrom": 0.095, "dopants": {"In": {"effective_coordination_number": 4.28, "oxygen_bond_angstrom": 2.091, "share_of_its_oxygens_on_Si": 0.29, "share_of_its_oxygens_on_Hf": 0.71}, "Nb": {"effective_coordination_number": 4.73, "oxygen_bond_angstrom": 1.939, "share_of_its_oxygens_on_Si": 0.0, "share_of_its_oxygens_on_Hf": 0.9}}, "Si_O_Si_bridges": 45, "oxygens_on_one_Si": 7, "O_O_bonds": 0}, "structure_from_the_learned_potentials": {"cell_angstrom": [10.5, 10.5, 29.0], "elements": "O O O O O O O O O Si O O Si Si O Si Si Si O O O O O O O Si O O O O O Si O O O O O O O O O O Si Si Si O Si O O O Si O O O Si Si O O Si Si Si O Si O Si Si O O Si O Si Si O Hf O O Hf Hf Hf O O Hf Hf O O O O Hf O O O O Hf Hf Hf Hf Hf O O O O Hf Hf O O O Hf O Hf O O O Hf Hf O O Hf O O Hf O Hf O O O Hf Hf O O O O O O Hf O O O O O O O O O O O In O O In O O Nb O Nb Nb O O Nb O O O In O O In O O O", "tags": "011011101101010001010010001001110010000111001101111111010001000001001111211122121221111211221111112221122222122211212222221212211111221222121111111111111111111111111111", "positions_angstrom": [[2.528, 2.356, 7.56], [2.718, 8.354, 10.47], [9.399, 2.207, 10.393], [9.384, 2.866, 5.287], [2.005, 8.511, 12.984], [0.279, 4.126, 11.573], [7.097, 7.395, 11.889], [5.701, 1.542, 7.945], [4.383, 1.998, 10.339], [1.499, 7.654, 9.708], [9.777, 0.232, 5.556], [1.224, 6.195, 10.347], [1.121, 2.605, 8.334], [6.949, 0.903, 13.569], [4.651, 5.591, 5.017], [5.046, 5.304, 8.171], [5.757, 1.38, 6.332], [9.119, 9.001, 9.414], [10.267, 6.33, 7.372], [2.342, 1.064, 17.799], [6.161, 8.542, 7.674], [0.676, 4.146, 8.177], [4.562, 8.178, 12.472], [8.3, 8.687, 6.005], [2.06, 7.514, 8.158], [2.782, 2.344, 5.941], [3.487, 10.442, 11.723], [6.246, 7.569, 5.232], [6.214, 5.723, 7.139], [0.36, 1.718, 12.528], [0.072, 8.435, 9.882], [10.355, 5.534, 10.917], [2.756, 3.814, 5.253], [6.211, 10.37, 5.858], [6.927, 1.917, 10.08], [10.495, 1.789, 7.492], [9.468, 9.701, 8.011], [2.093, 6.323, 5.848], [4.251, 1.66, 5.719], [5.852, 8.953, 10.34], [1.333, 2.258, 9.915], [7.968, 7.836, 9.298], [6.706, 8.83, 6.178], [8.045, 3.649, 5.873], [3.153, 8.882, 11.928], [3.208, 2.302, 12.837], [3.29, 5.213, 5.836], [7.676, 5.042, 12.728], [9.312, 2.438, 15.988], [5.298, 6.595, 9.209], [4.119, 1.433, 11.827], [5.459, 3.965, 9.001], [8.524, 10.183, 10.347], [9.65, 6.539, 11.975], [1.117, 7.121, 6.886], [8.192, 1.223, 10.765], [1.428, 1.684, 5.292], [7.371, 4.934, 5.045], [9.78, 4.975, 8.139], [0.284, 2.559, 11.154], [6.162, 5.963, 5.534], [6.855, 2.518, 5.897], [9.676, 9.382, 6.44], [8.59, 4.231, 7.313], [10.389, 1.69, 5.86], [6.319, 7.906, 9.144], [3.717, 4.89, 7.366], [0.492, 8.458, 6.195], [6.05, 8.597, 11.919], [9.338, 5.278, 9.657], [5.594, 2.38, 9.324], [8.205, 6.551, 12.719], [3.516, 9.117, 23.983], [5.355, 6.571, 19.834], [7.018, 3.166, 17.136], [7.016, 5.436, 20.316], [1.767, 2.716, 23.553], [1.768, 7.965, 23.55], [1.711, 1.148, 19.818], [7.019, 6.676, 23.919], [4.748, 7.427, 15.913], [3.516, 5.301, 22.452], [5.267, 7.964, 23.551], [6.906, 2.617, 20.123], [5.445, 0.333, 18.246], [8.385, 0.414, 14.635], [0.629, 10.291, 14.907], [0.021, 0.051, 22.452], [1.648, 3.059, 19.149], [3.555, 5.482, 20.322], [0.015, 3.867, 23.976], [5.266, 9.431, 22.163], [3.567, 9.78, 18.305], [7.54, 1.403, 16.255], [8.634, 7.168, 16.116], [10.239, 1.375, 14.369], [7.022, 9.301, 18.582], [7.029, 0.094, 20.306], [0.018, 6.677, 23.919], [3.519, 1.427, 23.925], [1.768, 4.18, 22.161], [8.591, 1.514, 19.8], [1.8, 8.754, 14.918], [8.77, 9.435, 22.159], [1.77, 1.454, 21.971], [8.771, 6.706, 21.965], [8.767, 2.714, 23.546], [0.018, 9.118, 23.977], [5.165, 3.978, 17.221], [7.014, 3.865, 23.972], [5.264, 1.452, 21.965], [7.018, 1.425, 23.916], [8.673, 6.578, 19.835], [1.813, 5.083, 19.431], [5.267, 6.703, 21.967], [10.447, 7.962, 16.166], [5.266, 2.715, 23.546], [8.767, 4.184, 22.158], [8.773, 1.455, 21.963], [0.017, 5.3, 22.451], [1.77, 6.702, 21.968], [7.018, 0.049, 22.45], [1.882, 6.685, 18.275], [3.517, 3.868, 23.978], [1.793, 9.584, 19.257], [7.016, 5.3, 22.451], [3.517, 0.05, 22.456], [7.011, 7.838, 19.917], [9.225, 3.114, 18.826], [3.532, 9.893, 14.844], [0.524, 4.214, 17.117], [2.631, 8.61, 16.92], [1.77, 9.429, 22.159], [8.769, 7.967, 23.547], [9.173, 8.356, 18.887], [3.517, 6.676, 23.923], [0.018, 1.426, 23.922], [5.265, 4.182, 22.156], [8.809, 5.889, 17.926], [7.018, 9.116, 23.976], [3.913, 2.531, 16.278], [3.637, 0.444, 20.254], [8.273, 7.28, 14.182], [4.806, 8.361, 18.886], [5.475, 1.307, 12.771], [3.921, 1.414, 14.546], [10.379, 0.604, 20.272], [1.377, 2.328, 15.418], [0.598, 8.352, 18.124], [7.198, 8.527, 16.68], [7.042, 2.419, 14.414], [5.423, 1.576, 19.859], [8.185, 0.502, 18.019], [2.117, 2.835, 16.998], [3.314, 6.598, 16.7], [3.018, 4.621, 17.407], [8.02, 1.205, 12.356], [9.196, 4.044, 17.182], [4.524, 2.855, 18.959], [2.241, 6.615, 15.288], [5.176, 4.784, 15.446], [5.535, 8.987, 14.956], [5.186, 5.795, 18.033], [5.956, 0.499, 15.207], [6.841, 4.429, 14.399], [6.561, 9.607, 13.14], [0.017, 5.567, 20.252], [8.423, 5.118, 15.673]]}, "structure_after_r2SCAN": {"cell_angstrom": [10.5, 10.5, 29.0], "elements": "O O O O O O O O O Si O O Si Si O Si Si Si O O O O O O O Si O O O O O Si O O O O O O O O O O Si Si Si O Si O O O Si O O O Si Si O O Si Si Si O Si O Si Si O O Si O Si Si O Hf O O Hf Hf Hf O O Hf Hf O O O O Hf O O O O Hf Hf Hf Hf Hf O O O O Hf Hf O O O Hf O Hf O O O Hf Hf O O Hf O O Hf O Hf O O O Hf Hf O O O O O O Hf O O O O O O O O O O O In O O In O O Nb O Nb Nb O O Nb O O O In O O In O O O", "tags": "011011101101010001010010001001110010000111001101111111010001000001001111211122121221111211221111112221122222122211212222221212211111221222121111111111111111111111111111", "positions_angstrom": [[2.528, 2.356, 7.56], [2.728, 8.321, 10.432], [9.38, 2.214, 10.401], [9.384, 2.866, 5.287], [1.86, 8.327, 12.891], [0.275, 4.107, 11.564], [6.814, 7.083, 11.76], [5.701, 1.542, 7.945], [4.334, 1.896, 10.256], [1.474, 7.645, 9.699], [9.777, 0.232, 5.556], [1.152, 6.216, 10.385], [1.121, 2.605, 8.334], [6.847, 0.565, 13.399], [4.651, 5.591, 5.017], [5.046, 5.304, 8.171], [5.757, 1.38, 6.332], [9.108, 9.001, 9.406], [10.267, 6.33, 7.372], [1.836, 0.779, 17.636], [6.161, 8.542, 7.674], [0.676, 4.146, 8.177], [4.46, 8.219, 12.516], [8.3, 8.687, 6.005], [2.06, 7.514, 8.158], [2.782, 2.344, 5.941], [3.211, 10.44, 11.789], [6.246, 7.569, 5.232], [6.214, 5.723, 7.139], [0.374, 1.674, 12.495], [0.063, 8.452, 9.889], [10.296, 5.504, 10.921], [2.756, 3.814, 5.253], [6.211, 10.37, 5.858], [6.907, 1.926, 10.14], [10.495, 1.789, 7.492], [9.468, 9.701, 8.011], [2.093, 6.323, 5.848], [4.251, 1.66, 5.719], [5.805, 8.906, 10.331], [1.323, 2.245, 9.909], [7.961, 7.831, 9.312], [6.706, 8.83, 6.178], [8.045, 3.649, 5.873], [3.019, 8.844, 11.919], [3.543, 2.265, 12.856], [3.29, 5.213, 5.836], [7.54, 4.722, 12.539], [8.918, 2.17, 15.853], [5.28, 6.588, 9.201], [4.164, 1.276, 11.736], [5.446, 3.956, 9.013], [8.494, 10.181, 10.327], [9.456, 6.417, 11.973], [1.117, 7.121, 6.886], [8.192, 1.214, 10.771], [1.428, 1.684, 5.292], [7.371, 4.934, 5.045], [9.78, 4.975, 8.139], [0.281, 2.539, 11.146], [6.162, 5.963, 5.534], [6.855, 2.518, 5.897], [9.676, 9.382, 6.44], [8.59, 4.231, 7.313], [10.389, 1.69, 5.86], [6.311, 7.884, 9.131], [3.717, 4.89, 7.366], [0.492, 8.458, 6.195], [5.977, 8.445, 11.875], [9.306, 5.251, 9.647], [5.584, 2.366, 9.324], [7.956, 6.268, 12.589], [2.988, 8.826, 23.826], [4.799, 6.275, 19.667], [6.609, 2.852, 17.004], [6.49, 5.144, 20.163], [1.24, 2.426, 23.396], [1.24, 7.675, 23.394], [1.206, 0.85, 19.661], [6.491, 6.386, 23.762], [4.219, 7.129, 15.733], [2.989, 5.011, 22.295], [4.74, 7.674, 23.394], [6.417, 2.307, 19.984], [4.967, 0.008, 18.087], [8.081, 0.124, 14.596], [0.239, 10.05, 14.612], [-0.507, -0.239, 22.295], [1.236, 2.77, 19.032], [3.018, 5.191, 20.155], [-0.513, 3.576, 23.819], [4.738, 9.141, 22.006], [3.078, 9.512, 18.122], [7.139, 1.104, 16.119], [8.194, 6.854, 16.0], [9.876, 1.174, 14.151], [6.566, 9.004, 18.427], [6.528, -0.206, 20.144], [-0.51, 6.387, 23.762], [2.991, 1.136, 23.768], [1.24, 3.89, 22.004], [8.103, 1.217, 19.659], [1.398, 8.522, 14.786], [8.242, 9.145, 22.002], [1.242, 1.164, 21.814], [8.243, 6.416, 21.808], [8.24, 2.424, 23.389], [-0.509, 8.828, 23.82], [4.774, 3.726, 17.009], [6.487, 3.575, 23.815], [4.736, 1.162, 21.808], [6.491, 1.135, 23.759], [8.133, 6.275, 19.688], [1.259, 4.8, 19.273], [4.74, 6.413, 21.81], [9.951, 7.735, 16.034], [4.738, 2.425, 23.389], [8.239, 3.893, 22.001], [8.245, 1.165, 21.806], [-0.511, 5.01, 22.294], [1.242, 6.412, 21.811], [6.49, -0.242, 22.293], [1.336, 6.404, 18.138], [2.99, 3.578, 23.822], [1.307, 9.31, 19.112], [6.489, 5.01, 22.294], [2.99, -0.24, 22.3], [6.465, 7.535, 19.732], [8.768, 2.798, 18.703], [3.139, 9.66, 14.901], [0.103, 3.948, 17.087], [2.096, 8.333, 16.787], [1.242, 9.139, 22.002], [8.241, 7.677, 23.39], [8.643, 8.061, 18.746], [2.989, 6.385, 23.766], [-0.51, 1.136, 23.766], [4.737, 3.891, 22.0], [8.314, 5.582, 17.785], [6.49, 8.826, 23.819], [3.501, 2.261, 16.194], [3.137, 0.174, 20.089], [7.873, 6.938, 14.073], [4.185, 8.018, 18.739], [5.598, 0.793, 12.306], [3.65, 1.114, 14.506], [9.873, 0.293, 20.129], [0.947, 2.102, 15.296], [0.087, 8.103, 17.996], [6.716, 8.198, 16.525], [6.665, 2.078, 14.239], [4.925, 1.283, 19.694], [7.743, 0.185, 17.878], [1.687, 2.577, 16.878], [2.782, 6.348, 16.578], [2.597, 4.373, 17.19], [8.145, 1.079, 12.413], [8.759, 3.736, 17.046], [4.079, 2.578, 18.79], [1.711, 6.355, 15.163], [4.924, 4.45, 15.234], [5.168, 8.669, 14.844], [4.732, 5.517, 17.86], [5.577, 0.174, 15.08], [6.548, 4.094, 14.136], [6.644, 9.306, 13.098], [-0.524, 5.261, 20.113], [8.047, 4.79, 15.521]]}, "run_times": ["melt and quench of 2 cells with the learned potential PET-MAD, 64 runs (168 atoms): 4,223 to 6,777 s each on 4 vCPUs (AMD EPYC).", "r²SCAN relaxation, 127 runs (168 atoms): 143 to 1,041 s each on 16 vCPUs (AMD EPYC, Intel Xeon).", "HSE06 single point, 4 runs (168 atoms): 606 to 761 s each on 16 vCPUs (AMD EPYC, Intel Xeon)."]}